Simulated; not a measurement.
{"series": "on several surfaces: first Ti(OiPr)₄ binds at X–H and loses OiPr as iPrOH; and in this step the grafted group loses OiPr as iPrOH to another X–H", "what_changes": "the surface", "about": "These values are gathered from the members' own records, and the series may have further members that aren't given here. A pair of members is compared in the methods that have both. The methods disagree on it if two put it in opposite orders, each by more than any stated margin, and it's otherwise too close to tell if one is within that margin. Signs are counted likewise. A percentage is null where the mean size is within the margin. Agreement between methods doesn't show that they're right.", "quantities": [{"quantity": "the barrier from the lowest earlier minimum on the surface to the saddle, in eV", "methods_and_checks": [{"for": ["hydroxylated monoclinic HfO₂(001), with 7.6 bridging OH per nm²", "hydroxylated α-Al₂O₃(0001), with 15.3 bridging OH per nm²"], "about": "Plane-wave PAW DFT on slabs in VASP 6.6.1, with no zero-point terms. A learned potential proposed the structures, r²SCAN+rVV10 converged them, and any other method is a single point on those. This sort of step missed our check against measurements. Against 4 measured apparent activation energies, of silanes with silica's OH and of water with Al–CH₃, with zero-point terms added, r²SCAN+rVV10 was off by 0.27 eV on average (31% of their mean size), and too low in 2. On the same structures the error was 0.26 eV (30%) in HSE06-D3(BJ), 0.28 eV (33%) in rev-vdW-DF2, 0.48 eV (56%) in RPBE. Of 5 differences over 0.3 eV between those cases, r²SCAN+rVV10 had the right sign in 3, and was off by 0.45 eV (55%) on average. One reference was measured in supercritical CO₂, and one is our slope through two measured rates. No barrier of a metal precursor, or on a nitride, was checked. As a rough test of energies, one molecule's ligand exchanges in r²SCAN+rVV10 released this share of a whole cycle's measured heat, which includes the film's condensation: 72% for Al₂O₃. These checks, and any counts of repeated searches, are from calculations in our DFT code, another code. On our DFT code's structures for 81 cases, VASP's barriers and energies differed from that code's by a mean 0.016 eV in r²SCAN+rVV10 (1.4% of their mean size), by 0.009 eV or less in HSE06-D3(BJ) and RPBE (under 1%), and by 0.031 eV in rev-vdW-DF2 (3%). In the 38 quickest of 64 cases that were repeated whole, r²SCAN+rVV10's values differed by a median 0.013 eV (1%). But three of those searches ended with another path or site, and had values up to fourfold, or 1.5 eV, apart. RPBE has no dispersion term, so can put a state that dispersion binds, as it does a large adsorbed molecule, far too high. The methods' agreement is therefore also counted without it."}, {"for": ["β-Si₃N₄(0001) with 6.0 NH₂ and 6.0 NH per nm²"], "about": "Plane-wave PAW DFT on slabs in VASP 6.6.1, with no zero-point terms. A learned potential proposed the structures, r²SCAN+rVV10 converged them, and any other method is a single point on those. This sort of step missed our check against measurements. Against 4 measured apparent activation energies, of silanes with silica's OH and of water with Al–CH₃, with zero-point terms added, r²SCAN+rVV10 was off by 0.27 eV on average (31% of their mean size), and too low in 2. On the same structures the error was 0.26 eV (30%) in HSE06-D3(BJ), 0.28 eV (33%) in rev-vdW-DF2, 0.48 eV (56%) in RPBE. Of 5 differences over 0.3 eV between those cases, r²SCAN+rVV10 had the right sign in 3, and was off by 0.45 eV (55%) on average. One reference was measured in supercritical CO₂, and one is our slope through two measured rates. No barrier of a metal precursor, or on a nitride, was checked. As a rough test of energies, one molecule's ligand exchanges in r²SCAN+rVV10 released this share of a whole cycle's measured heat, which includes the film's condensation: 72% for Al₂O₃. These checks, and any counts of repeated searches, are from calculations in our DFT code, another code. On our DFT code's structures for 81 cases, VASP's barriers and energies differed from that code's by a mean 0.016 eV in r²SCAN+rVV10 (1.4% of their mean size), by 0.009 eV or less in HSE06-D3(BJ) and RPBE (under 1%), and by 0.031 eV in rev-vdW-DF2 (3%). In the 38 quickest of 64 cases that were repeated whole, r²SCAN+rVV10's values differed by a median 0.013 eV (1%). But three of those searches ended with another path or site, and had values up to fourfold, or 1.5 eV, apart. RPBE has no dispersion term, so can put a state that dispersion binds, as it does a large adsorbed molecule, far too high. The methods' agreement is therefore also counted without it. A value “on a cluster” is a hybrid's on the slab, corrected to the named method on a cluster that is cut from it, and so isn't independent of that hybrid's."}], "members": [{"member": "hydroxylated monoclinic HfO₂(001), with 7.6 bridging OH per nm²", "note": "Its own record lists a doubt. Its largest rise ends at a product far above its lowest.", "r²SCAN+rVV10": 0.7, "HSE06-D3(BJ)": 0.68, "rev-vdW-DF2": 0.73, "RPBE": 0.93}, {"member": "hydroxylated α-Al₂O₃(0001), with 15.3 bridging OH per nm²", "note": "Its own record lists a doubt. Its largest rise ends at a product far above its lowest.", "r²SCAN+rVV10": 0.49, "HSE06-D3(BJ)": 0.51, "rev-vdW-DF2": 0.46, "RPBE": 0.54}, {"member": "β-Si₃N₄(0001) with 6.0 NH₂ and 6.0 NH per nm²", "note": "Its own record lists a doubt. Its step draws two distant sites together, and its energies may be far lower at a closer pair.", "r²SCAN+rVV10": 1.09, "HSE06-D3(BJ)": 1.16, "rev-vdW-DF2": 1.08, "RPBE": 1.41, "ωB97M-V on a cluster": 1.17}], "agreement": {"margin": 0.03, "all methods but RPBE and ωB97M-V on a cluster": {"on_each_member's_sign": {"agree": 3, "disagree": 0}, "on_each_pair's_order": {"agree": 3, "disagree": 0}}, "all methods": {"on_each_member's_sign": {"agree": 3, "disagree": 0}, "on_each_pair's_order": {"agree": 3, "disagree": 0}}, "HSE06-D3(BJ) against r²SCAN+rVV10": {"on_each_member's_sign": {"agree": 3, "disagree": 0}, "on_each_pair's_order": {"agree": 3, "disagree": 0}, "mean_difference": 0.0233, "mean_absolute_difference_as_percent_of_the_mean_size": 4.8, "mean_absolute_difference_in_changes_between_members_as_percent_of_their_mean_size": 15.0}, "rev-vdW-DF2 against r²SCAN+rVV10": {"on_each_member's_sign": {"agree": 3, "disagree": 0}, "on_each_pair's_order": {"agree": 3, "disagree": 0}, "mean_difference": -0.00333, "mean_absolute_difference_as_percent_of_the_mean_size": 3.1, "mean_absolute_difference_in_changes_between_members_as_percent_of_their_mean_size": 10.0}, "RPBE against r²SCAN+rVV10": {"on_each_member's_sign": {"agree": 3, "disagree": 0}, "on_each_pair's_order": {"agree": 3, "disagree": 0}, "mean_difference": 0.2, "mean_absolute_difference_as_percent_of_the_mean_size": 26.3, "mean_absolute_difference_in_changes_between_members_as_percent_of_their_mean_size": 45.0}}}, {"quantity": "the largest rise on the whole way from the reactants to the products, any desorption included, in eV", "methods_and_checks": [{"for": ["hydroxylated monoclinic HfO₂(001), with 7.6 bridging OH per nm²", "hydroxylated α-Al₂O₃(0001), with 15.3 bridging OH per nm²"], "about": "Plane-wave PAW DFT on slabs in VASP 6.6.1, with no zero-point terms. A learned potential proposed the structures, r²SCAN+rVV10 converged them, and any other method is a single point on those. This sort of step missed our check against measurements. Against 4 measured apparent activation energies, of silanes with silica's OH and of water with Al–CH₃, with zero-point terms added, r²SCAN+rVV10 was off by 0.27 eV on average (31% of their mean size), and too low in 2. On the same structures the error was 0.26 eV (30%) in HSE06-D3(BJ), 0.28 eV (33%) in rev-vdW-DF2, 0.48 eV (56%) in RPBE. Of 5 differences over 0.3 eV between those cases, r²SCAN+rVV10 had the right sign in 3, and was off by 0.45 eV (55%) on average. One reference was measured in supercritical CO₂, and one is our slope through two measured rates. No barrier of a metal precursor, or on a nitride, was checked. As a rough test of energies, one molecule's ligand exchanges in r²SCAN+rVV10 released this share of a whole cycle's measured heat, which includes the film's condensation: 72% for Al₂O₃. These checks, and any counts of repeated searches, are from calculations in our DFT code, another code. On our DFT code's structures for 81 cases, VASP's barriers and energies differed from that code's by a mean 0.016 eV in r²SCAN+rVV10 (1.4% of their mean size), by 0.009 eV or less in HSE06-D3(BJ) and RPBE (under 1%), and by 0.031 eV in rev-vdW-DF2 (3%). In the 38 quickest of 64 cases that were repeated whole, r²SCAN+rVV10's values differed by a median 0.013 eV (1%). But three of those searches ended with another path or site, and had values up to fourfold, or 1.5 eV, apart. RPBE has no dispersion term, so can put a state that dispersion binds, as it does a large adsorbed molecule, far too high. The methods' agreement is therefore also counted without it."}, {"for": ["β-Si₃N₄(0001) with 6.0 NH₂ and 6.0 NH per nm²"], "about": "Plane-wave PAW DFT on slabs in VASP 6.6.1, with no zero-point terms. A learned potential proposed the structures, r²SCAN+rVV10 converged them, and any other method is a single point on those. This sort of step missed our check against measurements. Against 4 measured apparent activation energies, of silanes with silica's OH and of water with Al–CH₃, with zero-point terms added, r²SCAN+rVV10 was off by 0.27 eV on average (31% of their mean size), and too low in 2. On the same structures the error was 0.26 eV (30%) in HSE06-D3(BJ), 0.28 eV (33%) in rev-vdW-DF2, 0.48 eV (56%) in RPBE. Of 5 differences over 0.3 eV between those cases, r²SCAN+rVV10 had the right sign in 3, and was off by 0.45 eV (55%) on average. One reference was measured in supercritical CO₂, and one is our slope through two measured rates. No barrier of a metal precursor, or on a nitride, was checked. As a rough test of energies, one molecule's ligand exchanges in r²SCAN+rVV10 released this share of a whole cycle's measured heat, which includes the film's condensation: 72% for Al₂O₃. These checks, and any counts of repeated searches, are from calculations in our DFT code, another code. On our DFT code's structures for 81 cases, VASP's barriers and energies differed from that code's by a mean 0.016 eV in r²SCAN+rVV10 (1.4% of their mean size), by 0.009 eV or less in HSE06-D3(BJ) and RPBE (under 1%), and by 0.031 eV in rev-vdW-DF2 (3%). In the 38 quickest of 64 cases that were repeated whole, r²SCAN+rVV10's values differed by a median 0.013 eV (1%). But three of those searches ended with another path or site, and had values up to fourfold, or 1.5 eV, apart. RPBE has no dispersion term, so can put a state that dispersion binds, as it does a large adsorbed molecule, far too high. The methods' agreement is therefore also counted without it. A value “on a cluster” is a hybrid's on the slab, corrected to the named method on a cluster that is cut from it, and so isn't independent of that hybrid's."}], "members": [{"member": "hydroxylated monoclinic HfO₂(001), with 7.6 bridging OH per nm²", "note": "Its own record lists a doubt. Its largest rise ends at a product far above its lowest.", "r²SCAN+rVV10": 1.72, "HSE06-D3(BJ)": 1.62, "rev-vdW-DF2": 1.54, "RPBE": 0.93}, {"member": "hydroxylated α-Al₂O₃(0001), with 15.3 bridging OH per nm²", "note": "Its own record lists a doubt. Its largest rise ends at a product far above its lowest.", "r²SCAN+rVV10": 1.49, "HSE06-D3(BJ)": 1.36, "rev-vdW-DF2": 1.33, "RPBE": 0.54}, {"member": "β-Si₃N₄(0001) with 6.0 NH₂ and 6.0 NH per nm²", "note": "Its own record lists a doubt. Its step draws two distant sites together, and its energies may be far lower at a closer pair.", "r²SCAN+rVV10": 1.53, "HSE06-D3(BJ)": 1.51, "rev-vdW-DF2": 1.46, "RPBE": 1.41, "ωB97M-V on a cluster": 1.5}], "agreement": {"margin": 0.03, "all methods but RPBE and ωB97M-V on a cluster": {"on_each_member's_sign": {"agree": 3, "disagree": 0}, "on_each_pair's_order": {"agree": 3, "disagree": 0}}, "all methods": {"on_each_member's_sign": {"agree": 3, "disagree": 0}, "on_each_pair's_order": {"agree": 2, "disagree": 1}}, "HSE06-D3(BJ) against r²SCAN+rVV10": {"on_each_member's_sign": {"agree": 3, "disagree": 0}, "on_each_pair's_order": {"agree": 3, "disagree": 0}, "mean_difference": -0.0833, "mean_absolute_difference_as_percent_of_the_mean_size": 5.3, "mean_absolute_difference_in_changes_between_members_as_percent_of_their_mean_size": 47.8}, "rev-vdW-DF2 against r²SCAN+rVV10": {"on_each_member's_sign": {"agree": 3, "disagree": 0}, "on_each_pair's_order": {"agree": 3, "disagree": 0}, "mean_difference": -0.137, "mean_absolute_difference_as_percent_of_the_mean_size": 8.6, "mean_absolute_difference_in_changes_between_members_as_percent_of_their_mean_size": 47.8}, "RPBE against r²SCAN+rVV10": {"on_each_member's_sign": {"agree": 3, "disagree": 0}, "on_each_pair's_order": {"agree": 2, "disagree": 1}, "mean_difference": -0.62, "mean_absolute_difference_as_percent_of_the_mean_size": 39.2, "mean_absolute_difference_in_changes_between_members_as_percent_of_their_mean_size": 360.9}}}, {"quantity": "the reaction energy, in eV", "methods_and_checks": [{"for": ["hydroxylated monoclinic HfO₂(001), with 7.6 bridging OH per nm²", "hydroxylated α-Al₂O₃(0001), with 15.3 bridging OH per nm²"], "about": "Plane-wave PAW DFT on slabs in VASP 6.6.1, with no zero-point terms. A learned potential proposed the structures, r²SCAN+rVV10 converged them, and any other method is a single point on those. This sort of step missed our check against measurements. Against 4 measured apparent activation energies, of silanes with silica's OH and of water with Al–CH₃, with zero-point terms added, r²SCAN+rVV10 was off by 0.27 eV on average (31% of their mean size), and too low in 2. On the same structures the error was 0.26 eV (30%) in HSE06-D3(BJ), 0.28 eV (33%) in rev-vdW-DF2, 0.48 eV (56%) in RPBE. Of 5 differences over 0.3 eV between those cases, r²SCAN+rVV10 had the right sign in 3, and was off by 0.45 eV (55%) on average. One reference was measured in supercritical CO₂, and one is our slope through two measured rates. No barrier of a metal precursor, or on a nitride, was checked. As a rough test of energies, one molecule's ligand exchanges in r²SCAN+rVV10 released this share of a whole cycle's measured heat, which includes the film's condensation: 72% for Al₂O₃. These checks, and any counts of repeated searches, are from calculations in our DFT code, another code. On our DFT code's structures for 81 cases, VASP's barriers and energies differed from that code's by a mean 0.016 eV in r²SCAN+rVV10 (1.4% of their mean size), by 0.009 eV or less in HSE06-D3(BJ) and RPBE (under 1%), and by 0.031 eV in rev-vdW-DF2 (3%). In the 38 quickest of 64 cases that were repeated whole, r²SCAN+rVV10's values differed by a median 0.013 eV (1%). But three of those searches ended with another path or site, and had values up to fourfold, or 1.5 eV, apart. RPBE has no dispersion term, so can put a state that dispersion binds, as it does a large adsorbed molecule, far too high. The methods' agreement is therefore also counted without it."}, {"for": ["β-Si₃N₄(0001) with 6.0 NH₂ and 6.0 NH per nm²"], "about": "Plane-wave PAW DFT on slabs in VASP 6.6.1, with no zero-point terms. A learned potential proposed the structures, r²SCAN+rVV10 converged them, and any other method is a single point on those. This sort of step missed our check against measurements. Against 4 measured apparent activation energies, of silanes with silica's OH and of water with Al–CH₃, with zero-point terms added, r²SCAN+rVV10 was off by 0.27 eV on average (31% of their mean size), and too low in 2. On the same structures the error was 0.26 eV (30%) in HSE06-D3(BJ), 0.28 eV (33%) in rev-vdW-DF2, 0.48 eV (56%) in RPBE. Of 5 differences over 0.3 eV between those cases, r²SCAN+rVV10 had the right sign in 3, and was off by 0.45 eV (55%) on average. One reference was measured in supercritical CO₂, and one is our slope through two measured rates. No barrier of a metal precursor, or on a nitride, was checked. As a rough test of energies, one molecule's ligand exchanges in r²SCAN+rVV10 released this share of a whole cycle's measured heat, which includes the film's condensation: 72% for Al₂O₃. These checks, and any counts of repeated searches, are from calculations in our DFT code, another code. On our DFT code's structures for 81 cases, VASP's barriers and energies differed from that code's by a mean 0.016 eV in r²SCAN+rVV10 (1.4% of their mean size), by 0.009 eV or less in HSE06-D3(BJ) and RPBE (under 1%), and by 0.031 eV in rev-vdW-DF2 (3%). In the 38 quickest of 64 cases that were repeated whole, r²SCAN+rVV10's values differed by a median 0.013 eV (1%). But three of those searches ended with another path or site, and had values up to fourfold, or 1.5 eV, apart. RPBE has no dispersion term, so can put a state that dispersion binds, as it does a large adsorbed molecule, far too high. The methods' agreement is therefore also counted without it. A value “on a cluster” is a hybrid's on the slab, corrected to the named method on a cluster that is cut from it, and so isn't independent of that hybrid's."}], "members": [{"member": "hydroxylated monoclinic HfO₂(001), with 7.6 bridging OH per nm²", "note": "Its own record lists a doubt. Its largest rise ends at a product far above its lowest.", "r²SCAN+rVV10": 1.11, "HSE06-D3(BJ)": 0.97, "rev-vdW-DF2": 0.97, "RPBE": -0.17}, {"member": "hydroxylated α-Al₂O₃(0001), with 15.3 bridging OH per nm²", "note": "Its own record lists a doubt. Its largest rise ends at a product far above its lowest.", "r²SCAN+rVV10": 0.91, "HSE06-D3(BJ)": 0.84, "rev-vdW-DF2": 0.8, "RPBE": -0.19}, {"member": "β-Si₃N₄(0001) with 6.0 NH₂ and 6.0 NH per nm²", "note": "Its own record lists a doubt. Its step draws two distant sites together, and its energies may be far lower at a closer pair. In RPBE another of its products lies lower.", "r²SCAN+rVV10": 1.22, "HSE06-D3(BJ)": 1.19, "rev-vdW-DF2": 1.22, "RPBE": 1.13}], "agreement": {"margin": 0.03, "all methods but RPBE": {"on_each_member's_sign": {"agree": 3, "disagree": 0}, "on_each_pair's_order": {"agree": 3, "disagree": 0}}, "all methods": {"on_each_member's_sign": {"agree": 1, "disagree": 2}, "on_each_pair's_order": {"agree": 2, "disagree": 0, "too_close_to_tell": 1}}, "HSE06-D3(BJ) against r²SCAN+rVV10": {"on_each_member's_sign": {"agree": 3, "disagree": 0}, "on_each_pair's_order": {"agree": 3, "disagree": 0}, "mean_difference": -0.08, "mean_absolute_difference_as_percent_of_the_mean_size": 7.4, "mean_absolute_difference_in_changes_between_members_as_percent_of_their_mean_size": 35.5}, "rev-vdW-DF2 against r²SCAN+rVV10": {"on_each_member's_sign": {"agree": 3, "disagree": 0}, "on_each_pair's_order": {"agree": 3, "disagree": 0}, "mean_difference": -0.0833, "mean_absolute_difference_as_percent_of_the_mean_size": 7.7, "mean_absolute_difference_in_changes_between_members_as_percent_of_their_mean_size": 45.2}, "RPBE against r²SCAN+rVV10": {"on_each_member's_sign": {"agree": 1, "disagree": 2}, "on_each_pair's_order": {"agree": 2, "disagree": 0, "too_close_to_tell": 1}, "mean_difference": -0.823, "mean_absolute_difference_as_percent_of_the_mean_size": 76.2, "mean_absolute_difference_in_changes_between_members_as_percent_of_their_mean_size": 383.9}}}]}